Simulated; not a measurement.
{"formula": "RbDy2CuSe4", "space_group": "Cmcm", "property": "band gap under pressure", "method": {"name": "r²SCAN+rVV10, from cells of slightly less and more volume with the shape and atoms relaxed, at 0 K", "program": "our DFT code", "known_error": "In our tests of r²SCAN on nine mostly stiff crystals without moments, the gap's dE/d ln V was on average 1.0 eV from the measured one and its dE/dP 7 meV per GPa, though a soft crystal's error per GPa can be many times that; none of those tests used our PAW files with 4f in the core."}, "notes": ["With 4f held in the core, the band edges are those of the other electrons, and the real crystal may have a 4f level between them.", "The remaining notes are on the crystal's structure and ground state.", "Dy is calculated as trivalent, with its 4f electrons held in the core, so their moment and levels are left out. Its PAW file is pslibrary's, regenerated with an added f projector that was set by agreement with VASP.", "r²SCAN+rVV10 puts Cu's and Ag's filled d levels too high, so such a compound's gap is typically 0.6 to 1.1 eV too narrow, and can close."], "structure": {"cell": {"a": 4.098, "b": 14.102, "c": 14.247}, "sites": [["Rb", "4c", 0, 0.1102, 0.25], ["Dy", "8f", 0, 0.3657, 0.0635], ["Cu", "4c", 0, 0.837, 0.25], ["Se", "4a", 0, 0, 0], ["Se", "4c", 0, 0.4302, 0.25], ["Se", "8f", 0, 0.2632, 0.6102]], "relaxed_in": "r²SCAN+rVV10", "starting_structure": "a measured one from the Crystallography Open Database"}, "values": {"gap_slope_with_pressure_meV_per_GPa": -40.3, "gap_slope_with_log_volume_eV": 2.13, "least_direct_gap_slope_with_log_volume_eV": 1.41, "hydrostatic_bulk_modulus_GPa": 52.9}, "ground_state": {"method": "r²SCAN+rVV10", "program": "our DFT code", "energy_above_hull_meV_per_atom": 0, "band_gap_eV": 1.05, "magnetic_order_without_4f_moments": "none"}, "notes_on_the_results": {"notes": ["With 2% less and more volume (steps of 0.02 in ln V), and the shape and atoms relaxed, the pressure changes by +1.11 and −1.01 GPa, which is a bulk modulus of 52.9 GPa. Each 1% of volume changes a by 0.29%, b by 0.39% and c by 0.32%.", "The r²SCAN+rVV10 gap changes by −43 meV when squeezed and by +43 meV when stretched, so dE/d ln V is 2.13 eV and dE/dP is −40.3 meV per GPa.", "The least direct gap changes by −28 meV when squeezed and by +29 meV when stretched, so its dE/d ln V is 1.41 eV and its dE/dP is −26.7 meV per GPa."]}, "run_times": {"this_property": ["Our DFT code, r²SCAN+rVV10 relaxation in a fixed cell, 6 runs (16 atoms, 96 k-points): from 20 s (3 steps) to 39 s (5 steps) on 16 vCPUs (AMD EPYC), summing to 2.9 min.", "Our DFT code, r²SCAN+rVV10 single point with band energies, 3 runs (16 atoms, 24 k-points, bands at 32 k-points): 11 to 15 s each on 16 vCPUs (AMD EPYC), summing to 38 s.", "Together these used 57 vCPU-minutes."]}}